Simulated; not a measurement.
{"formula": "ZnCr2O4", "space_group": "Fd-3m", "property": "band gap", "method": {"name": "HSE06, without phonons or spin–orbit coupling", "program": "dft", "known_error": "In our tests on 44 magnetic insulators of 3d metals, HSE06 missed the measured gap, mostly an edge of absorption, by 0.7 eV on average, and was usually too wide."}, "notes": ["Whether the gap is direct is judged in the zone of the magnetic cell, which is twice as large as the crystal's primitive cell and folds its bands.", "Excitations within a partly filled d shell can absorb light far below this gap.", "The remaining notes are on the crystal's structure and ground state.", "r²SCAN+U can choose the wrong magnetic order, or give one to a crystal that really has none."], "caution": "The crystal's structure or ground state is in some doubt; see the notes after the results.", "structure": {"origin_choice": 2, "cell": {"a": 8.33}, "sites": [["Zn", "8a", 0.125, 0.125, 0.125], ["Cr", "16d", 0.5, 0.5, 0.5], ["O", "32e", 0.2611, 0.2611, 0.2611]], "relaxed_in": "r²SCAN+U (U = 1 eV on Cr)", "starting_structure": "a measured one from the Crystallography Open Database"}, "values": {"band_gap_eV": 4.59, "gap_type": "direct", "least_direct_gap_eV": 4.59, "sizes_of_the_largest_moments_within_atomic_spheres_μB": {"Cr": 2.46}}, "ground_state": {"method": "r²SCAN+U", "program": "dft", "energy_above_hull_meV_per_atom": 0, "band_gap_eV": 3.09, "magnetic_order": "antiferromagnetic"}, "notes_on_the_results": {"notes": ["The remaining notes are on the crystal's structure and ground state.", "In its magnetic order, a distortion strains the crystal by up to 0.2%, which is averaged out in the structure that is given."]}, "run_times": {"this_property": ["HSE06 single point (28 atoms, 32 k-points, spin-polarised): 5.0 min on 16 vCPUs (Intel Xeon)."]}}